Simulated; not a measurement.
{"formula": "MgTa2O6", "space_group": "Pbcn", "property": "point defect", "of": {"defect": "F on O's site", "site": ["O", "8d", 0.0793, 0.1155, 0.5902]}, "method": {"name": "HSE06 supercell at one k-point, with the atoms held where r²SCAN left them after a search in PBEsol, and corrected for its size", "program": "VASP 6.6.1, with our DFT code for the band gap and the permittivities, and pydefect 0.10.1 for the correction"}, "notes": ["Only the nearest neighbours are listed, so longer bonds may be left out.", "The remaining notes are on the crystal's structure and ground state.", "In a wide-gap oxide of Ti, V, Nb, Ta, Mo or W, the gap in r²SCAN is typically 0 to 15% below the measured edge of absorption, by our tests."], "caution": "Some of these results are doubtful; see the notes after them.", "values": {"host_band_gap_eV": 5.76, "stable_charges": [1, 0, -1], "transition_levels": [{"charges": "+1/0", "above_valence_band_eV": 4.7, "below_conduction_band_eV": 1.06}, {"charges": "0/-1", "above_valence_band_eV": 4.76, "below_conduction_band_eV": 1.0}]}, "structure": {"cell": {"a": 14.19, "b": 5.713, "c": 5.038}, "sites": [["Mg", "4c", 0, 0.1606, 0.25], ["Ta", "8d", 0.1598, 0.3215, 0.7424], ["O", "8d", 0.0793, 0.1155, 0.5902], ["O", "8d", 0.0962, 0.3952, 0.0712], ["O", "8d", 0.2442, 0.3745, 0.4176]], "relaxed_in": "r²SCAN", "starting_structure": "a guess, made by putting other elements into another crystal's structure, and relaxing or resizing it with learned potentials"}, "ground_state": {"method": "r²SCAN", "program": "our DFT code", "energy_above_hull_meV_per_atom": 0, "magnetic_order": "none"}, "notes_on_the_results": {"notes": ["Charges from +1 to −1 were calculated, in a supercell of 144 atoms whose images lie 11.4 Å apart. There, at one mean-value k-point, away from Γ, VASP relaxed 13 defect structures with PBEsol, and then, with r²SCAN, the best at each charge that the defect held. A relaxation stops, often at its first step in the second functional, once it is predicted to gain under 4 meV more in the first or 8 meV in the second, and that gain is counted. One that runs out of steps may have up to 50 meV left. The size correction (after Kumagai and Oba) uses a static permittivity of 12 to 24 by axis. Of three sites it is on the one that is lowest at a charge of +1, by 0.25 and 0.45 eV in PBEsol. Its other charges were started only there, and on another site its levels may differ.", "VASP then ran HSE06 on four of the defect's structures and on the perfect cell, with the atoms held. Those are the states that were stable in r²SCAN or might become so, and the hybrid hasn't tested any other charge. The valence-band top is the perfect cell's highest level, moved by r²SCAN's step from its k-point to the true top, and the gap of 5.8 eV is HSE06's by our DFT code. These values leave out spin–orbit coupling, which narrows the ground state's gap by 0.03 eV.", "As the Fermi level rises through the gap, the defect's charge goes from +1 to 0, then −1. (+1/0) lies 4.70 eV above the valence-band top and 1.06 eV below the conduction-band bottom. (0/−1) lies 4.76 eV above the valence-band top and 1.00 eV below the conduction-band bottom.", "Counting from the valence-band top, the study from r²SCAN's energies, in the same gap, has (+1/0) at 4.35 eV; (0/−1) unsettled at 5.13 eV. That study's energy at a charge of 0 isn't plain r²SCAN's, whose self-interaction tends to spread a carrier. The trapped electron's energy is taken from its orbital, as calculated in the same structure without that carrier.", "At a charge of +1, it has 1 Ta at 2.01 Å and 2 Mg at 2.13 to 2.21 Å, where O had 1 Ta at 1.81 Å and 2 Mg at 2.07 to 2.10 Å. At a charge of 0, with one unpaired electron and 63% of the atoms' spin on one Ta, it has 2 Mg at 2.07 to 2.16 Å and 1 Ta at 2.08 Å, where O had 1 Ta at 1.81 Å and 2 Mg at 2.07 to 2.10 Å. At a charge of −1, it has 2 Mg at 2.06 to 2.12 Å and 1 Ta at 2.16 Å, where O had 1 Ta at 1.81 Å and 2 Mg at 2.07 to 2.10 Å.", "With self-interaction taken out, the study in r²SCAN traps an electron 1.41 eV from the conduction-band bottom, at a charge of 0. Methods can differ by half an eV or more on such a carrier, even on one structure.", "The charge 0 is stable by only 0.03 eV, which is within this method's error, so it may not be stable at all. In the study in r²SCAN, the last electron at a charge of −1 is bound hardly more deeply, if at all, than one that traps itself in the perfect crystal, which gains 0.62 eV with its self-interaction avoided. So it may belong or pass to the host, and that charge may not be stable. In such a compound of Ta, HSE06's gap may be too wide as well as too narrow, and the levels' depths err with it."], "on_the_method": {"known_error": "Twenty donors' levels were 0.13 eV from measured ones on average, but the eight deeper than 0.1 eV were 0.3 off and the worst 1.2."}}, "run_times": {"this_property": ["Our DFT code, r²SCAN single point (36 atoms, 24 k-points): 12 s on 4 vCPUs (Intel Xeon).", "Our DFT code, HSE06 single point with band energies (36 atoms, 18 k-points, bands at 2 k-points): 74 s on 16 vCPUs (AMD EPYC).", "Our DFT code, r²SCAN single point with band energies (36 atoms, 50 k-points, bands at 4 k-points): 5 s on 16 vCPUs (AMD EPYC).", "Our DFT code, r²SCAN DFPT Γ-point phonons, permittivity and Born charges with their ground state (36 atoms, 24 k-points, further k-points of its own for the field's response): 77 s on 16 vCPUs (AMD EPYC).", "pydefect, finite-size charge corrections, 18 runs: 1 to 4 s each on 4 vCPUs, summing to 35 s.", "Its runs, timed or not, include those on the perfect crystal, and the semilocal search for the defect's structures."]}}